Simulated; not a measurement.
{"formula": "H3B3O6", "space_group": "Pnma", "property": "orbital make-up of the electronic states", "method": {"name": "r²SCAN+rVV10, with Löwdin's projections of the states", "program": "our DFT code", "known_error": "In our tests on 61 crystals, our DFT code and VASP agreed within 0.05 eV on a centre and 1 point on a share nine times in ten, but another choice of orbitals often changes a share by 10 to 60% of itself, and typically moves a centre by 0.1 eV, or by 0.3 for an early metal's d and 0.7 for a metal's p."}, "notes": ["Our DFT code projects the states on free atoms' orbitals, made orthogonal by Löwdin's method, and our own script averages over energy, so counts and shares are approximate.", "A shell's centre is the mean energy of the middle 80% of its filled states, over all its element's atoms, and its marks are the means around their 10% and 90% points. Its count includes its share of the bonds, so a formally empty shell has one too.", "What a shell has below the lowest energy that is counted, as in the 2s bands of N, O and F, is left out, so its count can be short.", "Energies are from the valence-band top, and states are counted down to −12 eV. A shell may have gaps between its marks, so its centre is a mean and needn't be a level. Weight in a distant band can pull a mark far out, and the centre too.", "The shares of the highest filled and the lowest empty state are means over any states that are degenerate with them. Those within 0.3 eV can differ, since a flatter band nearby can outweigh that state.", "The remaining notes are on the crystal's structure and ground state.", "A real form can lie above another if it is made at high pressure or temperature. DFT can also misrank two forms, as r²SCAN puts rutile above anatase, and hcp Co above bcc.", "In a crystal of molecules, the gap in r²SCAN+rVV10 was typically 35 to 45% narrower than by G₀W₀ in our tests."], "caution": "Some of these results are doubtful; see the notes after them.", "values": {"filled_shells": {"H 1s": {"electrons_per_atom": 0.4, "centre_eV": -6.15, "lower_mark_eV": -7.9, "upper_mark_eV": -3.9}, "B 2p": {"electrons_per_atom": 1.1, "centre_eV": -4.31, "lower_mark_eV": -7.0, "upper_mark_eV": -1.9}, "O 2p": {"electrons_per_atom": 4.9, "centre_eV": -2.8, "lower_mark_eV": -7.1, "upper_mark_eV": -0.4}}, "shares_within_0.3_eV_of_the_valence_band_top_percent": {"O 2p": 96, "B 2p": 1, "the rest": 3}, "shares_within_0.3_eV_of_the_conduction_band_bottom_percent": {"H 1s": 28, "B 2p": 2, "O 2p": 2, "the rest": 68}, "shares_of_the_highest_filled_state_percent": {"O 2p": 94, "B 2p": 1, "the rest": 5}, "shares_of_the_lowest_empty_state_percent": {"H 1s": 30, "O 2p": 1, "the rest": 69}}, "structure": {"cell": {"a": 9.691, "b": 5.829, "c": 7.912}, "sites": [["H", "4c", 0.0403, 0.25, 0.2003], ["H", "4c", 0.2049, 0.25, -0.0155], ["H", "4c", 0.4675, 0.25, 0.0265], ["B", "4c", 0.1729, 0.25, 0.4985], ["B", "4c", 0.2934, 0.25, 0.7602], ["B", "4c", 0.4181, 0.25, 0.502], ["O", "4c", 0.0432, 0.25, 0.0752], ["O", "4c", 0.0535, 0.25, 0.4083], ["O", "4c", 0.1715, 0.25, 0.6718], ["O", "4c", 0.2964, 0.25, 0.4108], ["O", "4c", 0.2973, 0.25, 0.9323], ["O", "4c", 0.4159, 0.25, 0.6751]], "relaxed_in": "r²SCAN+rVV10", "starting_structure": "a measured one from the Crystallography Open Database"}, "ground_state": {"method": "r²SCAN+rVV10", "program": "our DFT code", "energy_above_hull_meV_per_atom": 18, "magnetic_order": "none"}, "notes_on_the_results": {"notes": ["The rest of the states lies in shells that aren't named, such as most elements' outer s, or in no orbital, as between the atoms. At the conduction-band bottom it is so large that the named shells are a poor description.", "The remaining notes are on the crystal's structure and ground state.", "Its volume ends 8% smaller and its cell's b ends 7% shorter than in the measured structure from which it began. The calculation leaves out thermal and zero-point expansion.", "The crystal lies 18 meV per atom above another structure of this formula, a measured one (COD 9016135) in space group P2_1/c, whose strongest bonds, judged by their lengths, form chains."]}, "run_times": {"this_property": ["Our DFT code, r²SCAN+rVV10 single point with density of states (48 atoms, 60 k-points, 420-point k-mesh for the density of states): 50 s on 16 vCPUs (AMD EPYC)."]}}